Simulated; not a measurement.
{"formula": "Sc3Ag2In", "space_group": "P4/mmm", "property": "electric field gradients and quadrupole couplings", "method": {"name": "r²SCAN", "program": "dft", "known_error": "In our tests on 74 crystals, 83 quadrupole couplings of various elements lay typically 10% from the measured ones, and within 25% four times in five, though small ones can be far off."}, "notes": ["The gradients are for atoms at rest. Vzz is the tensor's principal value of largest size. A coupling is the size of eQVzz/h, for the isotope's tabulated quadrupole moment Q (Stone, IAEA, INDC(NDS)-0833, 2021). A site's number counts its element's sites in the structure's order.", "Spin–orbit coupling is left out, which can move the gradients at and beside In. In our tests it moved some heavy elements' by next to nothing, and Bi's in Bi₂Se₃ by over half."], "caution": "Some of these results are doubtful; see the notes after them.", "structure": {"cell": {"a": 3.442, "c": 10.514}, "sites": [["Sc", "1a", 0, 0, 0], ["Sc", "2g", 0, 0, 0.3203], ["Ag", "2h", 0.5, 0.5, 0.1633], ["In", "1d", 0.5, 0.5, 0.5]], "relaxed_in": "r²SCAN", "starting_structure": "a calculated one from the Alexandria database"}, "values": {"sites": {"Sc1": {"Vzz_1e21_V_per_m2": -0.64, "asymmetry": 0.0, "isotope": "45Sc", "quadrupole_coupling_size_MHz": 3.39, "highest_NQR_line_MHz": 0.727}, "Sc2": {"Vzz_1e21_V_per_m2": 0.18, "asymmetry": 0.0, "isotope": "45Sc", "quadrupole_coupling_size_MHz": 0.971, "highest_NQR_line_MHz": 0.208}, "Ag": {"Vzz_1e21_V_per_m2": 2.42, "asymmetry": 0.0}, "In": {"Vzz_1e21_V_per_m2": -5.86, "asymmetry": 0.0, "Vzz_axis": "along c", "isotope": "115In", "quadrupole_coupling_size_MHz": 109, "highest_NQR_line_MHz": 18.2}}}, "ground_state": {"method": "r²SCAN", "program": "dft", "energy_above_hull_meV_per_atom": 19, "magnetic_order": "none"}, "notes_on_the_results": {"notes": ["By Löwdin's projections, In's p orbital along the axis of Vzz holds 1.07 electrons, and the two across it 0.84 each on average. These counts move charge from anions to cations, so they compare only between sites with like neighbours, and to about 0.03 electron. In our tests such counts followed large changes of a gradient, but not always those of about 10%.", "At Sc1, Sc2 and Ag, a coarser mesh of k-points may change the gradient by up to a quarter, or by 0.04 × 10²¹ V/m² where it is small."]}, "run_times": {"this_property": ["r²SCAN single point with electric field gradients (6 atoms, 3,240 k-points): 12 s on 16 vCPUs (AMD EPYC).", "r²SCAN single point with electric field gradients (6 atoms, 1,452 k-points): 21 s on 4 vCPUs (AMD EPYC).", "r²SCAN single point (6 atoms, 726 k-points): 20 s on 4 vCPUs (AMD EPYC).", "Together these used 5.9 vCPU-minutes."]}}